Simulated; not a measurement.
{"material": "amorphous Dy₀.₆Al₀.₄O₁.₅ on InP", "family": "amorphous insulators on silicon, germanium and other cubic channels", "design": {"channel": "InP", "host": "Dy", "guest": "Al", "share": 0.4, "nitrogen": 0}, "what": "band alignment of amorphous Dy₀.₆Al₀.₄O₁.₅ and InP(001), as the mean of 10 stacks", "method": "A stack is periodic, with two abrupt interfaces on InP(001), and has no native oxide, interlayer, hydrogen or fixed charge. Both of the channel's faces end in In. The insulator has just enough extra anions to take the electrons of the faces' cut bonds. The insulator was melted and quenched between the faces by the learned potential PET-MAD, with every mass set to 25 u, under restraints that keep the channel whole, its back bonds free of anions, the anions apart and the film unpolarised. Then r²SCAN relaxed it for up to about eight steps at one k-point, with the channel's inner planes held, and lined up the two sides by the potentials at their atoms. The insulator's edges are medians over 6 cells of the glass alone, which PET-MAD quenched and r²SCAN relaxed. They are from PBE0 with 1/ε∞ of exact exchange, in one snapshot of PET-MAD's zero-point and 300 K vibrations. The channel's edges are HSE06's at r²SCAN's lattice, with the valence edge raised as spin–orbit coupling raises r²SCAN's. The code is our DFT code, but for the channel's lattice and spin–orbit shift and the glass's ε∞, which are VASP's. The optical permittivity is from r²SCAN in VASP.", "check_against_measurements": {"summary": "This method failed its check, against internal photoemission from one group on 12 channels and photoemission from seven groups on silicon. Between channels, a change in the insulator's conduction edge over the channel's valence edge was 0.68 eV off (root mean square), where 0.5 was allowed and predicting no change gives 0.70. A change of insulator was 0.69 eV off for electrons, against 0.64, and 0.87 for holes, against 0.92. Without silica, both were about twice as far off as predicting no change. Against internal photoemission, the conduction edges of insulators other than silica lay 0.5 eV too low on silicon, on average, and 0.5 eV too high on germanium. Barriers for holes were 0.7 eV too high on average, and Al₂O₃'s and HfO₂'s on silicon 0.9 to 2.3 eV too high. Nine of the alloy channels weren't compared, SiGe among them. The channel's gap, which the barrier for electrons subtracts, is unchecked, as are the density, the permittivity and the bonds.", "properties": {}}, "known_limit": "Where our DFT code holds a lanthanide's 4f shell in the core, it uses pslibrary's PAW files with an added f projector. That projector was set by agreement with VASP, so a repeat in VASP isn't wholly independent.", "caveats": ["The potential feels no long-range field, and it sets where the ions near the interface end up, and so the interface's dipole. Melting eight pairs again in r²SCAN moved their mean barriers by up to 0.7 eV, and the standard errors leave that out.", "A stack has a gap if r²SCAN gives it over 0.3 eV at its one k-point. The others are averaged in, and the mean is unsound if they are the majority.", "The learned potential treated Dy as Y. DFT has Dy with its 4f shell in the core, so the edges leave out any 4f levels.", "By our own rule, a cell is partly crystallised if its cations' strongest Bragg peak is over half a perfect crystal's. Glassy ones have 0.15 to 0.4 of it, and some lie between.", "The hybrid's gaps of these glasses can miss those of real films by about 2 eV either way. Silica's is 9.9 eV against a measured 8.9 (Afanas'ev and Stesmans, 2000)."], "percent_of_stacks_with_a_gap": 100.0, "channel_gap_ev": 1.329, "values": {"electron_barrier_ev": 2.722, "hole_barrier_ev": 2.208, "insulator_gap_ev": 6.259, "density_g_cm3": 6.412, "optical_permittivity": 3.357}, "standard_errors_of_sampling": {"electron_barrier_ev": 0.083, "hole_barrier_ev": 0.101, "insulator_gap_ev": 0.064, "density_g_cm3": 0.075, "optical_permittivity": 0.038}, "standard_deviation_between_stacks_ev": 0.25, "with_the_glass_edges_from": {"r2scan": {"electron_barrier_ev": 2.024, "hole_barrier_ev": 0.907}, "hse06": {"electron_barrier_ev": 2.321, "hole_barrier_ev": 1.62}, "dielectric_dependent_pbe0_at_rest": {"electron_barrier_ev": 2.805, "hole_barrier_ev": 2.295}}, "partly_crystallised_but_counted_with_the_rest": {"stacks": "0 of 10", "cells_of_the_glass": "0 of 6"}, "definitions": "The barrier for holes is the channel's valence edge less the insulator's, and that for electrons is the insulator's conduction edge less the channel's. By our own rule, the glass's valence edge passes over one filled level for every 20 anions, which in oxides usually puts it 0.2 to 0.7 eV under the highest, and with nitrogen can put it further. Its conduction edge passes over up to as many empty levels that are spread over fewer than ten atoms.", "run_times": ["r²SCAN and HSE06 on the channel's crystal in our DFT code (8 atoms): 28 s on 16 vCPUs (AMD EPYC).", "melt, quench and vibrations of the glass with PET-MAD, 6 runs (105 atoms): 849 to 992 s each on 4 vCPUs (Intel Xeon).", "r²SCAN relaxation of the glass in our DFT code, 6 runs (105 atoms): 105 to 225 s each on 16 vCPUs (AMD EPYC).", "levels of the glass in our DFT code, once with HSE06 and twice with dielectric-dependent PBE0, 6 runs (105 atoms): 198 to 584 s each on 16 vCPUs (AMD EPYC, Intel Xeon).", "melt and quench of the insulator on the channel with PET-MAD, 10 runs (250 atoms): 512 to 3,224 s each on 16 vCPUs (AMD EPYC, Intel Xeon).", "r²SCAN relaxation of the stack in our DFT code, 10 runs (250 atoms): 255 to 796 s each on 16 vCPUs (AMD EPYC, Intel Xeon)."]}